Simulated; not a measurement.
{"formula": "NaCaTaS4", "space_group": "P2_1/m", "property": "relaxed structure and formation energy", "method": {"name": "r²SCAN+rVV10", "program": "dft"}, "notes": ["A learned potential took the relaxation's first steps, and DFT finished it. No distortion of lower symmetry was looked for, except any that an order of spins or orbitals brings, so the crystal may be unstable against one.", "The values with spin–orbit coupling rest on a further run, with no atom moved. All the others leave it out.", "The hull is built from a list of measured and predicted phases of these elements, in the same method. Most of those were relaxed by a learned potential and then loosely by DFT, which in a few left the potential's cell as it was.", "In our tests the cohesive energies of 22 transition metals missed by 0.4 eV per atom on average, and a compound carries its elements' errors in proportion.", "A label such as S1 counts that element's sites, in the structure's order.", "The formation energy is relative to bcc Na, fcc Ca, bcc Ta and orthorhombic S₈.", "Our list of phases has no other structure of this formula, so none was compared.", "The gap in r²SCAN+rVV10 is typically 20 to 30% too narrow, by our tests."], "values": {"formation_energy_eV_per_atom": -1.534, "energy_above_hull_meV_per_atom": 47, "cohesive_energy_eV_per_atom": 4.96, "band_gap_eV": 2.51, "gap_is_direct": false, "least_direct_gap_eV": 2.62, "density_g_per_cm3": 3.61, "volume_Å3_per_atom": 24.47, "magnetic_order": "none", "formation_energy_with_spin_orbit_eV_per_atom": -1.533, "band_gap_with_spin_orbit_eV": 2.5, "least_direct_gap_with_spin_orbit_eV": 2.62, "dimensions_of_bonding": 3, "is_polar": false, "nearest_neighbours_Å": {"Ta–S": 2.25, "Na–S": 2.83, "Ca–S": 2.85}, "neighbours": {"Na": "6 S at 2.83 to 3.12 Å [NaS₆ trigonal prism; 2 more S at 3.67 Å]", "Ca": "8 S (6 at 2.85 to 2.97 and 2 at 3.70 Å) and 2 Ta at 3.50 and 3.51 Å [1 more S at 4.15 Å]", "Ta": "4 S (2 at 2.25 and 2 at 2.28 Å) [TaS₄ tetrahedron, angles 100 to 114°]", "S1": "1 Ta at 2.25 Å, 1 Na at 2.83 Å and 1 Ca at 2.85 Å", "S2": "1 Ta at 2.25 Å, 3 Ca (1 at 2.90 and 2 at 3.70 Å) and 1 Na at 2.91 Å", "S3": "1 Ta at 2.28 Å, 2 Ca at 2.87 and 2.97 Å and 2 Na at 3.00 and 3.12 Å"}, "shortest_distances_of_other_pairs_Å": {"Na–Ta": 3.67, "Na–Ca": 3.9}, "lowest_mixture_of_other_formulas": [{"formula": "NaTaS3", "space_group": "R-3", "share_of_atoms": 0.714, "formation_energy_eV_per_atom": -1.219, "structure_is_from": "our own calculations"}, {"formula": "CaS", "space_group": "Fm-3m", "share_of_atoms": 0.286, "formation_energy_eV_per_atom": -2.485, "structure_is_from": "the Materials Project"}], "energy_above_that_mixture_meV_per_atom": 47}, "structure": {"cell": {"a": 6.685, "b": 6.853, "c": 7.807, "beta": 106.71}, "sites": [["Na", "2e", 0.2469, 0.25, 0.0617], ["Ca", "2e", 0.2141, 0.25, 0.5523], ["Ta", "2e", 0.7601, 0.25, 0.6936], ["S", "2e", 0.5505, 0.25, 0.8737], ["S", "2e", 0.5664, 0.25, 0.4054], ["S", "4f", 0.0102, 0.0049, 0.2563]], "relaxed_in": "r²SCAN+rVV10", "before_relaxation": {"source": "a calculated one from the Alexandria database", "space_group": "P2_1/m", "cell": {"a": 6.759, "b": 7.03, "c": 7.973, "beta": 105.67}, "sites": [["Na", "2e", 0.2425, 0.25, 0.0631], ["Ca", "2e", 0.2089, 0.25, 0.5496], ["Ta", "2e", 0.7511, 0.25, 0.6884], ["S", "2e", 0.5366, 0.25, 0.8631], ["S", "2e", 0.5629, 0.25, 0.4073], ["S", "4f", 0.0218, 0.0015, 0.2628]]}}, "notes_on_the_results": {"notes": ["Through its 6 S, Na shares faces with 2 Ca, edges with 2 Na and 1 Ta, and corners with 6 Ca and 4 Ta. Through its 8 S, Ca shares faces with 2 Na, edges with 4 Ca and 4 Ta, and corners with 6 Na and 2 Ca. Through its 4 S, Ta shares edges with 1 Na and 4 Ca, and corners with 4 Na.", "No moments survive from a start with parallel spins.", "The band gap is indirect, from a point near k = (0.41, 0, 0.26) to Γ. The least direct gap lies at Γ. Here k is in the reciprocal axes of the conventional cell."], "on_the_method": {"known_error": "On compounds with a large volume per atom in our tests, it missed measured formation enthalpies by 0.06 eV per atom and volumes by 1.7% on average. Its competing phases and elements may have used any of our builds. Put on one zero, their energies agreed within 0.13 meV per atom in nine of ten, but about one magnetic run in fifty ended in another state."}}, "run_times": {"relaxation_and_ground_state": ["The learned potential PET-MAD, first guess at the structure, which DFT may not use (14 atoms): 8 s on 4 vCPUs (Intel Xeon).", "r²SCAN+rVV10 single point, 2 runs (14 atoms): 16 s (3×3×3 k-mesh) and 33 s (24 k-points, spin-polarised) on 4 vCPUs (Intel Xeon).", "r²SCAN+rVV10 single point (14 atoms, 120 k-points): 12 s on 16 vCPUs (Intel Xeon).", "r²SCAN+rVV10 relaxation (14 atoms, 24 k-points, 7 steps): 16 s on 16 vCPUs (Intel Xeon).", "r²SCAN+rVV10 single point with band energies, 2 runs (14 atoms, 24 k-points): 9 s (bands at 27 k-points) and 14 s (bands at 87 k-points) on 16 vCPUs (Intel Xeon).", "r²SCAN+rVV10 single point with band energies (14 atoms, 24 k-points, bands at 11 k-points): 17 s on 4 vCPUs (Intel Xeon).", "r²SCAN+rVV10+SOC single point with band energies (14 atoms, 3×3×3 k-mesh, bands at 13 k-points): 16 s on 16 vCPUs (Intel Xeon).", "Together these used 23 vCPU-minutes."]}}